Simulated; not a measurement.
{"formula": "La2Pd4AlSn", "space_group": "P-3m1", "property": "plasma frequency and Fermi velocity", "method": {"name": "r²SCAN", "program": "The DFT code and BoltzTraP2 26.3.1", "known_error": "In our tests on 28 metals, its plasma frequencies missed the measured ones by 13% in the median and were mostly too high, most of all in the magnets Fe and FeSn, at 1.7 and 2.6 times the measured."}, "notes": ["BoltzTraP2 interpolated the bands from 1100 irreducible k-points. The sums over the Fermi surface are at 300 K, without spin–orbit coupling. The plasma frequency is Drude's, unscreened. All electrons are taken to have one mean free path λ, which isn't calculated. Correlations that make electrons heavier are left out."], "values": {"plasma_frequency_eV": 4.49, "rms_fermi_velocity_1e5_m_per_s": 5.36, "resistivity_times_mean_free_path_1e-16_ohm_m2": 14.3, "lowest_plasma_frequency_eV": 2.63, "highest_plasma_frequency_eV": 5.18, "resistivity_times_mean_free_path_along_best_axis_1e-16_ohm_m2": 11.3, "resistivity_times_mean_free_path_along_worst_axis_1e-16_ohm_m2": 30.7}, "structure": {"cell": {"a": 4.54, "c": 9.649}, "sites": [["La", "2d", "1/3", "2/3", 0.2479], ["Pd", "2d", "1/3", "2/3", 0.5773], ["Pd", "2d", "1/3", "2/3", 0.9373], ["Al", "1a", 0, 0, 0], ["Sn", "1b", 0, 0, 0.5]], "relaxed_in": "r²SCAN", "starting_structure": "a calculated one from the Open Quantum Materials Database"}, "ground_state": {"method": "r²SCAN", "program": "dft", "energy_above_hull_meV_per_atom": 61, "magnetic_order": "none"}, "notes_on_the_results": {"notes": ["The plasma frequency is 5.18 eV in the ab plane and 2.63 along c, with a root mean square of 4.49. On their own k-mesh, these sums have 0.58 states per eV and atom at the Fermi level.", "The resistivity times λ is 11.3 × 10⁻¹⁶ Ω m² in the ab plane and 30.7 along c, with a harmonic mean of 14.3."]}, "run_times": {"this_property": ["r²SCAN single point with band energies (8 atoms, 300 k-points, bands at 58 k-points): 15 s on 4 vCPUs (AMD EPYC).", "r²SCAN single point with band energies, 6 runs (8 atoms, 300 k-points): from 10 s (bands at 165 k-points) to 27 s (bands at 1,100 k-points) on 16 vCPUs, summing to 1.8 min.", "BoltzTraP2, band interpolation and Boltzmann transport, 4 runs (8 atoms, 6 bands): from 6 s (58 irreducible k-points) to 14 s (1,100 irreducible k-points) on 4 vCPUs, summing to 36 s.", "Together these used 32 vCPU-minutes."]}}